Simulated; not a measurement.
{"formula": "C10H16Cl2N4", "space_group": "C2/c", "property": "refractive index and optical absorption", "method": {"name": "r²SCAN+rVV10 by independent particles, moved to HSE06's gap, without excitons, local fields, phonons or spin–orbit coupling", "program": "dft", "known_error": "In our tests on three crystals of molecules or rare-gas atoms the refractive index was 6 to 9% too high, partly because their relaxed cells are denser than the measured ones."}, "notes": ["Local fields, which are strong in a molecule or a molecular ion, would lower the index most along its bonds, and can halve the birefringence.", "The onsets rest on HSE06's gap, which is too narrow in such crystals, and leave out excitons, which lower a real edge and so take back much of that error, or reverse it. In our two tests, that gap lay 0.3 and 0.4 eV above the measured edge of absorption.", "Coordinates of k are in the reciprocal axes of the conventional cell.", "The remaining notes are on the crystal's structure and ground state.", "In a crystal of molecules, the gap in r²SCAN+rVV10 was typically 35 to 45% narrower than by G₀W₀ in our tests."], "structure": {"cell": {"a": 15.471, "b": 8.052, "c": 9.949, "beta": 101.35}, "sites": [["C", "8f", 0.0174, 0.063, 0.3272], ["C", "8f", 0.0816, 0.2056, 0.3698], ["C", "8f", 0.1025, 0.2728, 0.6174], ["C", "8f", 0.1982, 0.0939, 0.5631], ["C", "8f", 0.2186, 0.1186, 0.701], ["H", "8f", 0.0372, 0.0746, 0.1181], ["H", "8f", 0.051, 0.0543, 0.8588], ["H", "8f", 0.0489, 0.3263, 0.3591], ["H", "8f", 0.0467, 0.3553, 0.6076], ["H", "8f", 0.1324, 0.2066, 0.3077], ["H", "8f", 0.1527, 0.2736, 0.8293], ["H", "8f", 0.23, 0.0168, 0.4987], ["H", "8f", 0.2281, 0.4266, 0.2209], ["N", "8f", 0.126, 0.1919, 0.5132], ["N", "8f", 0.1581, 0.2305, 0.7318], ["Cl", "8f", 0.1191, 0.354, 1.0015]], "relaxed_in": "r²SCAN+rVV10", "starting_structure": "a measured one from the Crystallography Open Database"}, "values": {"refractive_index_at_long_wavelengths": 1.68, "electronic_permittivity": 2.82, "refractive_index_at_589_nm": 1.7, "refractive_index_at_589_nm_by_polarisation": {"along b": 1.65, "at 10° from a": 1.67, "nearly perpendicular to the ab plane": 1.78}, "birefringence_at_long_wavelengths": 0.121, "birefringence_at_589_nm": 0.127, "abbe_number": 40, "onset_of_direct_absorption_at_1_per_μm_eV": 5.7, "onset_above_band_gap_eV": 0.07, "onset_of_direct_absorption_at_10_per_μm_eV": 5.79, "direct_absorption_at_589_nm_per_μm": 0, "efficiency_of_an_ideal_solar_cell_0.5_μm_thick_by_direct_absorption_percent": 0.0}, "ground_state": {"method": "r²SCAN+rVV10", "program": "dft", "energy_above_hull_meV_per_atom": 175, "magnetic_order": "none"}, "notes_on_the_results": {"notes": ["Every transition is moved up by 0.98 eV, which makes the least direct gap 5.66 eV, as in HSE06. The band gap in HSE06 is 5.63 eV, and without phonons nothing is absorbed between the two.", "The transition across r²SCAN+rVV10's least direct gap, at the zone-boundary point k = (0.5, 0.5, 0), is forbidden or nearly so: its Kane energy 2|p|²/m is under 0.01 eV. The first transition at that point whose mean Kane energy is 1 eV or more lies 0.33 eV higher.", "Some polarisation reaches 1 per μm at 5.68 eV, and at 5.82 eV all of them do, a spread of 0.14 eV. The first polarisation lies along b and the last at 5° from c, 90° apart.", "Up to 13 eV, the mean ε₂, smoothed by 0.1 eV, has peaks of 1.9 at 6.0 eV, 2.9 at 6.7 eV, 3.1 at 7.9 eV and 2.1 at 8.7 eV.", "The remaining notes are on the crystal's structure and ground state.", "Its volume ends 6% smaller than in the measured structure from which it began. The calculation leaves out thermal and zero-point expansion."]}, "run_times": {"this_property": ["HSE06 single point with band energies (64 atoms, 15 k-points, bands at 6 k-points): 54 s on 16 vCPUs (Intel Xeon).", "r²SCAN+rVV10 single point with independent-particle optics (64 atoms, 30 k-points, 240 bands, k·p interpolation between the k-points): 36 s on 16 vCPUs (AMD EPYC).", "r²SCAN+rVV10 single point with independent-particle optics (64 atoms, 30 k-points, 1 k-point for the optics, 102 empty bands): 20 s on 16 vCPUs (AMD EPYC).", "Together these used 29 vCPU-minutes."]}}